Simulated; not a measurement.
{"formula": "Th11Ru12C18", "space_group": "I-43m", "property": "optical response and colour of a metal", "method": {"name": "r²SCAN", "program": "dft", "known_error": "In our tests on 21 metals, its reflectance near 633 nm missed the measured one by 4 percentage points in the median, but by 19 to 28 in copper, TiN and AuAl₂, and in an earlier test by 38 in VN."}, "notes": ["The spectrum is that of independent particles, without local fields or spin–orbit coupling. The free electrons' damping isn't calculated, but taken as 0.1 eV. The transitions between bands are smeared by 0.1 eV, and their lifetimes, which would smooth peaks and dips, are left out.", "A reflectance is a flat surface's at normal incidence, and the colour is that of its mirror reflection in daylight. They and ε are means over polarisations. The film is free-standing and has that mean ε, and the sunlight is AM1.5G. The sphere is far smaller than the wavelength, and a value for a range is a mean over photon energy.", "The lowest plasmon is taken as the first energy at which ε₁ rises through zero with an ε₂ under 2, or under 5 if that zero is sharp. The strongest peak of energy loss can lie far higher. Over 8 eV ε₁ often grazes zero, so the plasmon can be many eV wide, and another zero could have counted. Its energy hasn't been tested against measurement."], "structure": {"cell": {"a": 10.8}, "sites": [["Th", "2a", 0, 0, 0], ["Th", "8c", 0.2028, 0.2028, 0.2028], ["Th", "12d", 0.25, 0.5, 0], ["Ru", "24g", 0.0847, 0.0847, 0.7168], ["C", "12e", 0.4346, 0, 0], ["C", "24g", 0.2387, 0.2387, 0.4518]], "relaxed_in": "r²SCAN", "starting_structure": "a measured one from the Crystallography Open Database"}, "values": {"unscreened_plasma_energy_of_free_electrons_eV": 1.88, "lowest_plasmon_eV": 14.95, "interband_onset_eV": null, "reflectance_percent": {"450 nm": 47, "550 nm": 48, "633 nm": 51, "650 nm": 51}, "permittivity_at_633_nm": {"ε1": 4.0, "ε2": 20}, "interband_ε2": {"0.5 eV": 59, "0.75 eV": 42, "1 eV": 31, "1.25 eV": 23, "1.5 eV": 23, "2 eV": 20, "3 eV": 13, "5 eV": 8.9}, "colour_CIELAB": {"L*": 75, "a*": 2, "b*": 2, "C*": 3}, "sunlight_absorbed_by_an_opaque_piece_percent": 48, "daylight_through_a_10_nm_film_percent": 26, "absorption_of_a_small_sphere_in_water_um2_per_um3": {"400 to 700 nm": 14, "700 to 1350 nm": 5.1}, "mean_interband_ε2_from_800_to_2500_nm": 33}, "ground_state": {"method": "r²SCAN", "program": "dft", "energy_above_hull_meV_per_atom": 0, "magnetic_order": "none"}, "notes_on_the_results": {"notes": ["The mean ε₁ first rises through zero at 0.40 eV, but with an ε₂ of 74 that is too damped to count as a plasmon. The lowest zero that is sharp, or has little loss, is the plasmon at 14.95 eV.", "The mean ε₂ of the transitions between bands is already over 1 at 0.3 eV, the lowest energy that is looked at, so no onset is given. A clear window, in which it stays under 1 just above the plasmon, is looked for only where the plasmon lies under 5 eV.", "The absorption of a small sphere of it in water has no strong, clear peak between 0.5 and 5 eV, but rises to 53 μm² per μm³ by 5 eV. The sphere's plasmon needs ε₁ near −3.5 and a small ε₂."]}, "run_times": {"this_property": ["r²SCAN single point with independent-particle optics (41 atoms, 5×5×5 k-mesh, 580 bands, k·p interpolation between the k-points): 3.8 min on 16 vCPUs (AMD EPYC)."]}}